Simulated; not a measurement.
{"material": "amorphous Si₆₄C₁₇N₁₁O₈ at 2.235 g/cm³", "nominal_atomic_percent": {"C": 17.0, "N": 11.0, "O": 8.0, "Si": 64.0}, "how_its_cells_were_made": "Learned potentials (NEPs) cooled 6 melts of about 100 atoms (starting temperature 3200 to 3800 K) at 7.1 to 30 K/ps, at the stated density. Of several coolings of each, the amorphous one of lowest energy was annealed by the learned potential PET-MAD. The amorphous ones were 6 from the NEP fitted to PBEsol. VASP, in r²SCAN+rVV10 without spin, then relaxed each glass's atoms at 0 K. Springs hindered gas molecules from forming while it was hot, and O from bonding to C or H. The density is an input. So fast a quench leaves far more dangling bonds than a real film has, and the composition may really crystallise or unmix.", "cell": "Number 1 of 6. One cell's values scatter about the glass's.", "atoms_in_the_cell": {"C": 17, "N": 10, "O": 8, "Si": 63}, "structure": {"method": "A learned potential's quench, last relaxed in r²SCAN+rVV10 by our DFT code.", "cubic_cell_side_angstrom": 11.853, "positions_angstrom": {"C": [[10.18, 2.52, 4.74], [5.52, 11.52, 1.85], [3.62, 2.53, 7.01], [0.54, 2.18, 2.7], [11.38, 0.79, 7.17], [10.19, 8.5, 2.03], [4.69, 0.25, 5.1], [2.41, 5.14, 9.71], [8.04, 4.13, 0.77], [2.31, 11.75, 8.67], [1.97, 8.59, 8.34], [3.02, 9.61, 1.67], [6.9, 11.29, 11.14], [1.27, 9.9, 11.01], [0.97, 2.64, 8.89], [5.41, 0.26, 8.29], [2.4, 2.83, 0.12]], "N": [[10.31, 11.56, 2.91], [9.04, 1.79, 10.96], [3.64, 0.05, 11.49], [3.25, 10.02, 6.36], [1.6, 11.85, 4.85], [2.63, 0.67, 2.16], [10.06, 10.99, 11.76], [4.25, 9.79, 9.82], [3.66, 2.27, 9.72], [5.49, 2.22, 0.05]], "O": [[9.93, 2.23, 1.77], [7.66, 1.33, 1.3], [8.99, 11.71, 9.04], [0.55, 0.51, 0.35], [8.12, 10.33, 1.72], [11.58, 0.1, 9.8], [2.8, 2.37, 4.35], [5.97, 9.87, 6.68]], "Si": [[4.15, 5.8, 9.2], [11.74, 11.23, 11.24], [10.01, 8.41, 4.01], [3.85, 8.34, 8.73], [6.08, 6.37, 2.76], [3.8, 1.17, 8.36], [11.61, 7.33, 5.39], [0.67, 0.84, 8.68], [3.67, 11.33, 1.4], [0.91, 6.36, 3.57], [9.97, 4.34, 3.97], [11.42, 2.53, 6.32], [8.63, 1.96, 5.86], [9.75, 10.42, 1.59], [11.32, 3.76, 8.48], [5.95, 0.47, 3.63], [8.27, 5.15, 2.43], [7.79, 5.87, 7.02], [2.58, 4.47, 1.17], [0.37, 4.16, 2.52], [4.94, 7.73, 4.43], [6.68, 10.17, 0.93], [6.31, 0.8, 0.57], [5.57, 11.05, 9.75], [3.89, 1.83, 11.35], [8.73, 2.41, 0.71], [1.75, 8.88, 0.69], [7.81, 11.82, 5.1], [8.13, 5.0, 9.4], [4.92, 3.82, 7.56], [1.47, 1.56, 1.17], [1.71, 6.14, 11.21], [6.06, 5.65, 10.66], [4.64, 8.93, 6.56], [6.99, 3.77, 6.12], [10.02, 10.78, 4.53], [9.18, 5.43, 11.57], [8.79, 0.02, 10.69], [2.23, 3.27, 10.09], [9.29, 2.82, 9.51], [6.57, 7.65, 0.75], [3.19, 10.96, 4.92], [5.9, 11.53, 6.59], [1.96, 10.28, 7.47], [2.82, 10.83, 10.28], [1.78, 3.18, 7.15], [1.86, 1.25, 3.63], [5.82, 3.04, 4.03], [10.66, 1.49, 3.02], [2.71, 7.18, 4.76], [4.8, 4.46, 2.34], [9.58, 6.21, 5.41], [9.59, 1.03, 7.94], [0.94, 8.27, 9.94], [3.35, 9.17, 3.42], [11.52, 5.41, 0.44], [8.87, 7.22, 1.28], [0.23, 11.33, 5.95], [1.32, 5.28, 8.1], [6.11, 3.91, 0.43], [4.13, 2.04, 5.27], [1.58, 7.32, 6.94], [11.84, 7.51, 1.63]]}}, "density": {"method": "It's an input.", "g_per_cm3": 2.23}, "pressure": {"method": "The static pressure at that density, in r²SCAN+rVV10 by our DFT code.", "known_error": "It was within 1.5 GPa of VASP's in 19 films. It depends on the quench, and isn't a prediction of a deposited film's stress.", "gpa": -8.0}, "thermal_conductivity": {"method": "Calculated by the harmonic theory of Allen and Feldman, in r²SCAN+rVV10 without spin, by our plane-wave PAW DFT code. That relaxed the cell's atoms again at its volume, to 0.003 eV/Å, and found its force constants by perturbation theory, at 500 eV and the k-point (¼, ¼, ¼). They were interpolated to 4×4×4 wavevectors. The long-ranged forces of the Born charges are left out in this cell, where the filled and empty levels at that k-point, which may be a defect's, lie within 0.5 eV, and the levels there are smeared by 0.05 eV. A mode's diffusivity sums its couplings to the others by the heat flux, and we gave that sum's delta function a Gaussian's standard deviation of 1.3 meV, which is four spacings of the lower half of the modes. The modes have Bose–Einstein statistics, and the structure is frozen at every temperature. Anharmonicity, the long free paths of sound waves, any electrons' heat and a film's interfaces are left out.", "known_error": "It failed its check, and can read far too low. For 17 films of silicon nitride, silicon and carbon at room temperature, it gave a median 0.7 of the measured value, and 0.4 to 1.0 for eight in ten. It told them apart no better than one constant does. Hydrogenated silicon came out at a third of the measured value, and a bulk diamond-like carbon at under a tenth. Three carbon films read 0.8 to 1.5 at room temperature, and 0.4 to 0.9 at 100 K.", "cautions": ["Some of these results are doubtful; see the notes after them."], "at_300_k_w_per_m_k": 0.722, "along_x_y_and_z_at_300_k_w_per_m_k": [0.716, 0.605, 0.846], "by_temperature_w_per_m_k": {"100 K": 0.376, "150 K": 0.529, "200 K": 0.624, "250 K": 0.683, "300 K": 0.722, "400 K": 0.768, "500 K": 0.792, "600 K": 0.806}, "notes_on_the_results": {"cautions": ["In this cell, halving or doubling the Gaussian changes the value at 100 K by 16%."]}}, "notes_on_the_results": {"remarks": ["The cells that count have small voids, as 3% of their volume lies over 2.5 Å from any atom."]}, "run_times": ["r²SCAN+rVV10 relaxation, perturbation theory and Allen–Feldman sums in our DFT code (98 atoms): 521 s on 16 vCPUs (AMD EPYC)."]}